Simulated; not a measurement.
{"formula": "Sr2CoTaO6", "space_group": "Fm-3m", "property": "point defect", "of": {"defect": "Sr vacancy"}, "method": {"name": "r²SCAN supercell at one k-point, searched from several starting structures in PBEsol, corrected for its size, and set against HSE06's band edges", "program": "VASP 6.6.1, with our DFT code for the band edges and the permittivity, and pydefect 0.10.1 for the correction", "known_error": "This sort of defect wasn't checked systematically, but donors' levels deeper than 0.1 eV were 0.4 eV from measured ones on average, and anion vacancies' 0.6 eV, and localised holes were up to 0.8 eV too deep; formation energies were 0.5 eV off for Schottky and Frenkel pairs, nearly all in halides, and a like calculation of neutral oxygen vacancies was 0.8 eV off."}, "notes": ["At a charge of 0 or above, the vacancy's holes can bond the anions around it in many ways. So further starting structures brought those anions together, or moved one towards the empty site. The most promising new structures, if any, were also relaxed in r²SCAN, and count where it finds them clearly lower. A still lower one isn't ruled out.", "The remaining notes are on the crystal's structure and ground state.", "The gap in r²SCAN is typically 20 to 30% too narrow, by our tests."], "caution": "Some of these results are doubtful; see the notes after them.", "structure": {"cell": {"a": 7.765}, "sites": [["Sr", "8c", 0.25, 0.25, 0.25], ["Co", "4a", 0, 0, 0], ["Ta", "4b", 0.5, 0.5, 0.5], ["O", "24e", 0.2461, 0, 0]], "relaxed_in": "r²SCAN", "starting_structure": "a calculated one from the Open Quantum Materials Database"}, "values": {"host_band_gap_eV": 3.98, "stable_charges": [2, -1, -2], "further_charges_may_be_stable": true, "transition_levels": [{"charges": "+2/-1", "above_valence_band_eV": 0.1, "below_conduction_band_eV": 3.88}, {"charges": "-1/-2", "above_valence_band_eV": 0.51, "below_conduction_band_eV": 3.47, "kind": "hole localised at the defect"}], "formation_energy_with_fermi_level_at_valence_band_top_eV": {"+2": 5.2, "0": 5.4, "-1": 5.5, "-2": 6.01}, "formation_energy_with_fermi_level_in_mid_gap_eV": 2.03, "growth_for_these_energies": {"favours_the_defect": "most", "chemical_potentials_from_elements_at_0_K_eV": {"Sr": -5.45}, "in_equilibrium_with": ["O₂ gas at 1000 K and 1 bar", "solid Sr₅Ta₄O₁₅ from the Materials Project", "solid SrCo₃O₆ (structure by analogy)"]}, "opposite_growth": {"chemical_potentials_from_elements_at_0_K_eV": {"Sr": -3.67}, "in_equilibrium_with": ["elemental Co", "solid Sr₅Ta₄O₁₅ from the Materials Project", "solid Sr₄CoTaO₈ (structure by analogy)"], "adds_to_formation_energy_eV": 1.77}, "unpaired_electrons": {"+2": 0, "-1": 1, "-2": 0}, "capture_of_a_carrier": {"charge_before": -1, "captures": "electron", "zero_phonon_line_eV": 3.47, "relaxation_energy_eV": 0.59, "mean_phonon_energy_meV": 85, "huang_rhys_factor": 6.9, "classical_barrier_to_nonradiative_capture_eV": 3.49, "emission_peak_if_radiative_eV": 2.88, "emission_width_at_300_K_eV": 0.55}}, "ground_state": {"method": "r²SCAN", "program": "our DFT code", "energy_above_hull_meV_per_atom": 0, "magnetic_order": "none"}, "notes_on_the_results": {"notes": ["Charges from +2 to −2 were calculated, in a supercell of 60 atoms whose images lie 9.5 Å apart. There, at one mean-value k-point, away from Γ, VASP relaxed 20 defect structures with PBEsol, and then, with r²SCAN, the best at each charge that the defect held. A relaxation stops, often at its first step in the second functional, once it is predicted to gain under 4 meV more in the first or 8 meV in the second, and that gain is counted. One that runs out of steps may have up to 50 meV left. The size correction (after Kumagai and Oba) uses a static permittivity of 21.", "Aligned by the mean electrostatic potential, HSE06's valence-band top lies 1.56 eV below r²SCAN's, and its conduction-band bottom 0.79 eV above r²SCAN's, whose gap is 1.62 eV with the supercell's settings. These values leave out spin–orbit coupling, which narrows the ground state's gap by 0.03 eV. Unless it is said below, a deep level stays put while those edges move, so its depth changes by that edge's shift.", "The level (+2/−1) is where those two charges cross, but the charge +1 may be stable between them, since its electron might trap itself in so polar a crystal, and no distortion that would trap it was calculated. Whatever that state's energy, the charges +2 and 0 cross 0.10 eV above the valence-band top and 3.88 eV below the conduction-band bottom. At the level (−1/−2) the hole is localised on a single Co (one with 6 O neighbours). Its energy is taken from the orbital that it empties, in the distorted cell with that orbital filled, since r²SCAN would spread it out, and moves with the valence-band top from r²SCAN to HSE06.", "At a charge of −2, its 12 nearest O (at first 2.75 Å away) move about 0.05 Å outwards. At a charge of +2, its 12 nearest O (at first 2.75 Å away) move by up to 0.2 Å outwards and 0.5 Å inwards, and 4 atoms have between them formed 2 O–O bonds of 1.50 Å. At a charge of −1 the defect has the localised hole. 66% of its orbital is on one Co, with 6% on one O nearby. The Co's 6 bonds to O, of 1.91 Å, shorten by between 0.01 and 0.07 Å.", "At a charge of 0 it or the atoms near it can rearrange, but the best such structure that was found misses being stable by 0.00 eV where it comes nearest: its 12 nearest O (at first 2.75 Å away) move by up to 0.2 Å outwards and 0.5 Å inwards, and two O have formed a bond of 1.51 Å.", "At a charge of −1 the defect can capture an electron from the conduction-band bottom, which frees 3.47 eV. The atoms then move, by 1.1 amu^½ Å in mass-weighted distance, and give 0.59 eV to phonons, so the emission peaks at 2.88 eV. Of that relaxation, 0.25 eV is the correction for the cell's size, mostly for the ions' polarisation beyond it. The motion and its forces are only those within the cell. By the forces that set off that motion, the phonons' mean energy is 85 meV, and so the Huang–Rhys factor is 6.9. That makes the band 0.53 eV wide at half its height in the cold, and 0.55 eV at 300 K. The two states' parabolas cross 3.5 eV up, which is the classical barrier to capture without light. Any error in HSE06's gap passes into these energies. Stiff modes rule the phonons' mean energy, so the Huang–Rhys factor is a lower bound. In our tests in GaN, this method's emission peaks were 0.15 to 0.9 eV too low.", "These further numbers aren't settled. With a calculated band mass of 0.92 free-electron masses, a hydrogen-like model would bind the electron at a charge of +1 by roughly 0.12 eV.", "With the Fermi level at the valence-band top, Ta on Sr's site and a distant vacancy of Ta together cost 0.9 eV less, so there this vacancy may turn into such a pair. By this method a hole also traps itself in the perfect crystal, by 0.30 eV, so no more than the rest of its depth binds it to the defect.", "O₂ is taken as no richer than at 1000 K and 1 bar, and all else is at 0 K. With the Fermi level less than 0.98 eV below the conduction-band bottom its energy is below zero, so it would form until it had pushed the Fermi level back.", "The level (+2/−1) lies so near the valence-band top that the charge +2 may not be stable. The host's Co may turn high-spin beside a defect, which wasn't sought, so lower states may have been missed. HSE06 may make the gap of a non-magnetic compound of Co far too wide, as it does pyrite's by over 1 eV, so levels may lie nearer one edge or both than is given. The edges' error also passes into the formation energies of charged states, and of those with a shallow or localised carrier."]}, "run_times": {"this_property": ["Our DFT code, r²SCAN single point (10 atoms, 5×5×5 k-mesh): 5 s on 4 vCPUs (AMD EPYC).", "Our DFT code, HSE06 single point with band energies (10 atoms, 5×5×5 k-mesh, bands at 1 k-point): 11 s on 16 vCPUs (AMD EPYC).", "Our DFT code, r²SCAN single point with band energies (10 atoms, 6×6×6 k-mesh, bands at 4 k-points): 6 s on 4 vCPUs (AMD EPYC).", "Our DFT code, r²SCAN DFPT Γ-point phonons, permittivity and Born charges with their ground state (10 atoms, 5×5×5 k-mesh, further k-points of its own for the field's response): 27 s on 16 vCPUs (AMD EPYC).", "pydefect, finite-size charge corrections, 23 runs: 2 to 4 s each on 4 vCPUs (AMD EPYC), summing to 66 s.", "Its runs, timed or not, include those on the perfect crystal, and any on an element, but not those behind its hull of competing phases."]}}